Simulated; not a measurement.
{"step": "SiCl2F2* → SiClF2* + Cl*", "face": "IrSi(011)", "about": "Part of a network of reactions for the thermal atomic layer deposition of IrSi on itself. The slab was cut from the crystal at rev-vdW-DF2's lattice (a = 5.556, b = 3.295, c = 6.265 Å), and is 7.4 Å thick, with its lowest 50% of atoms held and Si outermost. In rev-vdW-DF2 it had the lowest surface energy, by only 1 to 3%, of 38 endings of 9 low-index faces that aren't polar, each in its smallest cell, at chemical potentials midway between those of the film's equilibria with its two neighbouring solids. In rev-vdW-DF2's tests of this slab with Cl, CO and an adatom, a finer k-mesh than the energies' moved an energy of adsorption by up to 0.03 eV (1.6%), and more held layers by 0.07 eV (4.1%), where the percentages are of those energies' mean size.", "method": "Plane-wave PAW DFT in our DFT code. rev-vdW-DF2 made the structures and vibrations, from starts that learned potentials proposed, and r²SCAN+rVV10, optB88-vdW and RPBE are single points on those structures. optB88-vdW is close kin to rev-vdW-DF2, so their agreement shows little, and RPBE has no dispersion, so it binds large fragments too weakly. A star marks what is adsorbed. Each fragment is alone in its cell on a clean face, where a film that grows is crowded and rough. Energies are electronic, with no zero-point energy unless they say so. The slab is Ir48Si48, with its lowest 48 atoms held, in a cell of 1.57 nm² by 25 Å, with a dipole correction. Its k-mesh is 2×2 shifted for structures and 2×2 shifted for energies, which are extrapolated from a Gaussian smearing of 0.2 eV. Each energy had a search for lower electronic states. rev-vdW-DF2's also tested for a magnet, and the other methods have spin only where it found one. Wavenumbers are with the slab held still, so by the reduced mass the stretch of a bond to one of its atoms is too low, by up to about half where that atom is much the lighter. Reactants and products are each at their lowest found, and apart, from runs that aren't among those timed here. For a metal complex that any cycle doses, a whole silane, H2, O2, O3 and N2O, that is only among the forms in which it lands from the gas. Free molecules and solids were relaxed in rev-vdW-DF2 too, in cells and meshes of their own, and each method has one cutoff for them and the slab. Atoms count as bonded within 1.22 times the sum of their covalent radii plus 0.1 Å, and hollows of different stacking aren't told apart.", "search": "The learned potential PET-MAD began 18 scans and 40 guesses with the bonds half made, and refined the lowest, which it also tried at 24 other places. Another learned potential climbed from 32 copies of the lowest tops. DFT tried 3 of the lowest paths, and a lower one may exist. Moves between sites and conformers are taken to be faster than the step. One calculator jumped between all these structures, which is the likely cause of any warning on its trajectory's energy.", "known_errors": ["Against 15 barriers of small molecules on Ru, Rh, Ir and NiAl, derived from measurements (three are those of functionals that match molecular beams, one of them RPBE), the mean absolute error was 0.41 eV (46% of the mean size) in rev-vdW-DF2, 0.50 (55%) in r²SCAN+rVV10, 0.35 (39%) in optB88-vdW and 0.16 (18%) in RPBE. On average rev-vdW-DF2 put the 7 from the gas 0.56 eV (77%) too low, the 5 splittings on the surface 0.29 eV (31%) too low and the 3 recombinations 0.28 eV (22%) too high. In rev-vdW-DF2, 29 differences between them of over 0.2 eV (0.87 on average) were 58% off, and 86% had the right sign. So rev-vdW-DF2 missed our pass mark (0.2 eV and 25%, with differences under 50% off and 85% right in sign). RPBE met it. Trends between faces are barely tested. No measured case had a halogen, a precursor or a large ligand, or was on Mo or a silicide.", "A random 162 steps were searched again on PET-MAD alone, about three times as hard and from another seed. In rev-vdW-DF2 its top was over 0.1 eV lower (about 14% of a typical barrier) in 24, and that much higher in 11. Only 10 of the lower ones were converged saddles that lead to the products, and those were at most 0.5 eV lower.", "As a test of the program alone, VASP made r²SCAN+rVV10 single points on the same structures for 1099 steps of smaller fragments without spin. Its barriers differed from our DFT code's by a mean 0.004 eV (0.6% of their mean size), and by at most 0.03."], "outcome": "The top is a saddle that was converged on DFT's forces, with a negative curvature along its mode. DFT relaxations from its two sides gave the structures before and after it. Those could stop at 0.05 eV/Å, so either may be a shelf and no true minimum.", "top_above_the_reactants_eV": {"rev-vdW-DF2": 0.7, "r²SCAN+rVV10": 0.69, "optB88-vdW": 0.78, "RPBE": 0.98, "range": "0.29 eV, 37% of their mean size (0.09 eV without RPBE)"}, "top_above_the_free_molecule_eV": {"rev-vdW-DF2": 0.32, "r²SCAN+rVV10": 0.23, "optB88-vdW": 0.3, "RPBE": 1.21, "range": "0.98 eV, 190% of their mean size (0.09 eV without RPBE)", "signs": "agree"}, "reaction_energy_eV": {"rev-vdW-DF2": -1.62, "r²SCAN+rVV10": -1.87, "optB88-vdW": -1.49, "RPBE": -1.35, "range": "0.52 eV, 33% of their mean size (0.38 eV without RPBE)", "signs": "agree"}, "rates": {"about": "By transition-state theory, at kT/h over the highest in free energy of the top and the two sides, with no tunnelling, diffusion or count of equivalent paths. Where two fragments meet, a constant is per site, and is to be multiplied by both coverages. The adsorbate's atoms vibrate harmonically on a rigid slab, with imaginary modes and those under 50 cm⁻¹ raised to that, which understates the entropy of what is loosely bound.", "°C": [200, 300, 400], "forward": {"rev-vdW-DF2_zero_point_change_to_the_top_eV": -0.03, "rev-vdW-DF2_prefactor_over_the_top_at_300_°C_per_s": "1.1e+12", "log10_rate_constant_per_s": {"rev-vdW-DF2": [4.9, 6.2, 7.0], "r²SCAN+rVV10": [5.0, 6.2, 7.1], "optB88-vdW": [4.0, 5.5, 6.4], "RPBE": [1.9, 3.7, 4.9], "range": [3.1, 2.5, 2.2], "range_without_RPBE": [1.0, 0.7, 0.7]}}, "backward": {"rev-vdW-DF2_zero_point_change_to_the_top_eV": -0.01, "rev-vdW-DF2_prefactor_over_the_top_at_300_°C_per_s": "6.3e+12", "log10_rate_constant_per_s": {"rev-vdW-DF2": [-11.9, -7.5, -4.5], "r²SCAN+rVV10": [-14.4, -9.6, -6.3], "optB88-vdW": [-11.3, -7.0, -4.1], "RPBE": [-11.9, -7.6, -4.5], "range": [3.1, 2.6, 2.2], "range_without_RPBE": [3.1, 2.6, 2.2]}}, "from_the_gas": {"about": "Of an ideal gas that is trapped at every collision, and then either leaves or takes this step, on 15 sites a nm².", "collisions_per_site_and_s_at_10_Pa": [6900.0, 6300.0, 5800.0], "log10_chance_per_collision": {"rev-vdW-DF2": [-7.8, -7.0, -6.4], "r²SCAN+rVV10": [-6.7, -6.1, -5.7], "optB88-vdW": [-7.6, -6.8, -6.3], "RPBE": [-17.2, -14.8, -13.0], "range": [10.5, 8.7, 7.3], "range_without_RPBE": [1.1, 0.9, 0.7]}}}, "in_rev-vdW-DF2": {"apart": {"SiCl2F2*": "no bond to the slab", "Cl*": "Cl to 1 Si", "SiClF2*": "Si to 1 Ir; Cl to 1 Si"}, "along_the_path": {"before": {"eV_against_the_top_on_the_structures_mesh": -0.64, "parting_Si2–Cl4_Å": 2.03, "bonded": "no bond to the slab"}, "top": {"eV_against_the_top_on_the_structures_mesh": 0.0, "parting_Si2–Cl4_Å": 2.14, "bonded": "F to 1 Si; Cl to 1 Si"}, "after": {"eV_against_the_top_on_the_structures_mesh": -1.98, "parting_Si2–Cl4_Å": 3.74, "bonded": "Si to 1 Ir and 1 Si; F to 1 Si; Cl to 1 Si"}}, "at_the_top": {"bonds_to_the_slab_Å": {"F3–Si(s)": [2.26], "Cl4–Si(s)": [2.51]}, "own_bonds_Å": {"F1–Si2": 1.61, "Si2–F3": 1.65, "Si2–Cl4": 2.14, "Si2–Cl5": 2.04}, "bader_charge_e": -0.25, "bader_charges_e": {"F1": -0.83, "Si2": 2.86, "F3": -0.88, "Cl4": -0.69, "Cl5": -0.72}, "work_function_eV": {"clean": 4.95, "with_it": 5.04}, "largest_move_of_a_slab_atom_Å": 0.16, "wavenumbers_cm-1": "133i 15 42 46 77 80 136 161 229 296 323 412 545 727 821", "structure_Å": "F1 0.00 0.00 4.17; Si2 -0.05 0.29 2.58; F3 -0.50 -1.24 2.18; Cl4 2.04 0.76 2.51; Cl5 -1.41 1.81 2.58; Si(s) -0.37 -1.70 -0.03; Si(s) 2.19 0.89 0.01"}}, "notes": ["SiCl2F2* is taken as it lands from the gas, with no full bond from its Si to the slab. A form with one may be much lower, and may be the one in which it lands on another face.", "In RPBE the reactant lies above the free molecule at this structure, so that method's rates here mean little."], "run_times": ["a search for a fragment's poses with the learned potential PET-MAD (101 atoms): 418 s on 16 vCPUs (AMD EPYC).", "a search for a step's saddles with the learned potential PET-MAD (101 atoms): 1,679 s on 16 vCPUs (AMD EPYC).", "rev-vdW-DF2 search for a saddle and its ends in our DFT code, with the learned potential PET-MAD choosing the steps, 2 runs (101 atoms): 1,147 to 1,294 s each on 16 vCPUs (AMD EPYC).", "rev-vdW-DF2 relaxation of a slab in our DFT code (96 atoms): 55 s on 16 vCPUs (AMD EPYC).", "rev-vdW-DF2 single point on a slab in our DFT code, with a search for lower electronic states, 3 runs (96 to 101 atoms): 29 to 266 s each on 16 vCPUs (AMD EPYC).", "r²SCAN+rVV10 single point on a slab in our DFT code, with a search for lower electronic states, 2 runs (96 to 101 atoms): 116 to 145 s each on 16 vCPUs (AMD EPYC).", "optB88-vdW single point on a slab in our DFT code, with a search for lower electronic states, 2 runs (96 to 101 atoms): 31 to 60 s each on 16 vCPUs (AMD EPYC, Intel Xeon).", "RPBE single point on a slab in our DFT code, with a search for lower electronic states, 2 runs (96 to 101 atoms): 21 to 45 s each on 16 vCPUs (AMD EPYC).", "searches for saddles and their ends with a learned potential, and not DFT (101 atoms): 7 s on one shared H100.", "rev-vdW-DF2 force constants of an adsorbate by finite differences in our DFT code (101 atoms): 539 s on 16 vCPUs (AMD EPYC)."]}